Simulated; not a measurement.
{"formula": "La3CoTe", "space_group": "Pnma", "property": "electric field gradients and quadrupole couplings", "method": {"name": "r²SCAN+rVV10", "program": "dft", "known_error": "In our tests on 74 crystals, 83 quadrupole couplings of various elements lay typically 10% from the measured ones, and within 25% four times in five, though small ones can be far off."}, "notes": ["The gradients are for atoms at rest. Vzz is the tensor's principal value of largest size. A coupling is the size of eQVzz/h, for the isotope's tabulated quadrupole moment Q (Stone, IAEA, INDC(NDS)-0833, 2021). A site's number counts its element's sites in the structure's order.", "Spin–orbit coupling is left out, which can move the gradients at and beside Te. In our tests it moved some heavy elements' by next to nothing, and Bi's in Bi₂Se₃ by over half.", "At La1, La2, La3 and Te, a coarser mesh of k-points may change the gradient by up to a quarter, or by 0.04 × 10²¹ V/m² where it is small."], "structure": {"cell": {"a": 8.187, "b": 4.807, "c": 14.866}, "sites": [["La", "4c", 0.0479, 0.25, 0.0925], ["La", "4c", 0.15, 0.25, 0.5068], ["La", "4c", 0.2887, 0.25, 0.7929], ["Co", "4c", 0.1755, 0.25, 0.9329], ["Te", "4c", 0.4277, 0.25, 0.1824]], "relaxed_in": "r²SCAN+rVV10", "starting_structure": "a guess, made by putting other elements into another crystal's structure, and relaxing or resizing it with learned potentials"}, "values": {"sites": {"La1": {"Vzz_1e21_V_per_m2": -6.24, "asymmetry": 0.79, "isotope": "139La", "quadrupole_coupling_size_MHz": 31.1, "highest_NQR_line_MHz": 6.21}, "La2": {"Vzz_1e21_V_per_m2": 9.76, "asymmetry": 0.02, "isotope": "139La", "quadrupole_coupling_size_MHz": 48.6, "highest_NQR_line_MHz": 10.4}, "La3": {"Vzz_1e21_V_per_m2": 15.3, "asymmetry": 0.05, "isotope": "139La", "quadrupole_coupling_size_MHz": 76.1, "highest_NQR_line_MHz": 16.3}, "Co": {"Vzz_1e21_V_per_m2": 16.3, "asymmetry": 0.3, "Vzz_axis": "towards a neighbouring La", "isotope": "59Co", "quadrupole_coupling_size_MHz": 166, "highest_NQR_line_MHz": 35.2}, "Te": {"Vzz_1e21_V_per_m2": 4.51, "asymmetry": 0.24}}}, "ground_state": {"method": "r²SCAN+rVV10", "program": "dft", "energy_above_hull_meV_per_atom": 0, "magnetic_order": "none"}, "notes_on_the_results": {"notes": ["By Löwdin's projections, Co's d orbitals hold 7.91 electrons, and dxy + dx²−y² − (dxz + dyz)/2 − dz² is +0.09, with z along the axis of Vzz. These counts move charge from anions to cations, so they compare only between sites with like neighbours, and to about 0.03 electron. A positive imbalance makes Vzz more positive, but uneven p orbitals, which aren't counted, often outweigh it."]}, "run_times": {"this_property": ["r²SCAN+rVV10 single point with electric field gradients, 2 runs (20 atoms): 54 s (162 k-points) and 60 s (324 k-points) on 16 vCPUs (Intel Xeon).", "r²SCAN+rVV10 single point (20 atoms, 162 k-points): 74 s on 16 vCPUs (Intel Xeon).", "Together these used 50 vCPU-minutes."]}}